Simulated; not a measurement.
{"formula": "La4Al6O15", "space_group": "C2/c", "property": "infrared spectrum", "method": {"name": "r²SCAN, from the harmonic vibrations at Γ and the Born charges", "program": "dft", "known_error": "In our tests of r²SCAN on 200 measured infrared and Raman lines of 41 crystals, half of the frequencies were within 1.6% and nine in ten within 7%, soft ones worst, but no intensity was compared with a measurement."}, "notes": ["By symmetry, the optical modes are 37Ag + 38Bg, seen in Raman spectra alone; and 36Au + 36Bu, seen in infrared spectra alone.", "Only a few kinds of bond are examined in naming a mode's motion, so it may also stretch others.", "The lines are at their harmonic, transverse frequencies. Stability away from Γ wasn't calculated. Intensities are areas, averaged over directions and for a mole of the formula as it's written. A relative one has the largest as 100, and is null where symmetry forbids the line. Brackets give the direction of the field that is absorbed. Only the main shares of the kinetic energy are given.", "The remaining notes are on the crystal's structure and ground state.", "The gap in r²SCAN is typically 20 to 30% too narrow, by our tests."], "caution": "Some of these results are doubtful; see the notes after them.", "structure": {"cell": {"a": 12.887, "b": 4.997, "c": 21.026, "beta": 93.5}, "sites": [["La", "8f", 0.1361, 0.2055, 0.3004], ["La", "8f", 0.145, 0.2229, 0.1024], ["Al", "8f", 0.0789, 0.2605, 0.6948], ["Al", "8f", 0.0842, 0.2904, 0.9143], ["Al", "8f", 0.1626, 0.1845, 0.4748], ["O", "4e", 0, 0.8867, 0.25], ["O", "8f", 0.0313, 0.1569, 0.6192], ["O", "8f", 0.0726, 0.3926, 0.1977], ["O", "8f", 0.0792, 0.3591, 0.4206], ["O", "8f", 0.1182, 0.1405, 0.988], ["O", "8f", 0.1791, 0.203, 0.8614], ["O", "8f", 0.1989, 0.1042, 0.7071], ["O", "8f", 0.2065, 0.3126, 0.551]], "relaxed_in": "r²SCAN", "starting_structure": "a calculated one from the Alexandria database"}, "values": {"infrared_active_lines": 72, "strongest_line_cm-1": 711, "its_intensity_km_per_mol": 1406, "total_intensity_km_per_mol": 18436, "highest_polar_longitudinal_frequency_cm-1": 919, "lines": [{"frequency_cm-1": 38, "symmetry": "Bg", "relative_intensity": null, "raman_active": true, "kinetic_energy": "La 79%"}, {"frequency_cm-1": 41, "symmetry": "Ag", "relative_intensity": null, "raman_active": true, "kinetic_energy": "La 76%, O 15%"}, {"frequency_cm-1": 46, "symmetry": "Au (∥ b)", "relative_intensity": 1, "raman_active": false, "kinetic_energy": "La 41%, O 35%, Al 23%"}, {"frequency_cm-1": 58, "symmetry": "Bu (⊥ b)", "relative_intensity": 0, "raman_active": false, "kinetic_energy": "La 53%, O 28%, Al 20%"}, {"frequency_cm-1": 64, "symmetry": "Ag", "relative_intensity": null, "raman_active": true, "kinetic_energy": "La 90%"}, {"frequency_cm-1": 69, "symmetry": "Bg", "relative_intensity": null, "raman_active": true, "kinetic_energy": "La 76%, O 19%"}, {"frequency_cm-1": 75, "symmetry": "Bg", "relative_intensity": null, "raman_active": true, "kinetic_energy": "La 66%, O 22%"}, {"frequency_cm-1": 76, "symmetry": "Au (∥ b)", "relative_intensity": 2, "raman_active": false, "kinetic_energy": "La 62%, O 26%"}, {"frequency_cm-1": 78, "symmetry": "Bu (⊥ b)", "relative_intensity": 20, "raman_active": false, "kinetic_energy": "La 54%, O 30%, Al 16%"}, {"frequency_cm-1": 85, "symmetry": "Au (∥ b)", "relative_intensity": 2, "raman_active": false, "kinetic_energy": "La 55%, O 28%, Al 17%"}, {"frequency_cm-1": 96, "symmetry": "Bu (⊥ b)", "relative_intensity": 3, "raman_active": false, "kinetic_energy": "La 81%"}, {"frequency_cm-1": 97, "symmetry": "Ag", "relative_intensity": null, "raman_active": true, "kinetic_energy": "La 86%"}, {"frequency_cm-1": 100, "symmetry": "Bg", "relative_intensity": null, "raman_active": true, "kinetic_energy": "La 84%"}, {"frequency_cm-1": 102, "symmetry": "Ag", "relative_intensity": null, "raman_active": true, "kinetic_energy": "La 74%, O 18%"}, {"frequency_cm-1": 102, "symmetry": "Bu (⊥ b)", "relative_intensity": 2, "raman_active": false, "kinetic_energy": "La 42%, O 36%, Al 21%"}, {"frequency_cm-1": 103, "symmetry": "Bg", "relative_intensity": null, "raman_active": true, "kinetic_energy": "La 86%"}, {"frequency_cm-1": 106, "symmetry": "Au (∥ b)", "relative_intensity": 25, "raman_active": false, "kinetic_energy": "La 56%, O 29%, Al 15%"}, {"frequency_cm-1": 106, "symmetry": "Ag", "relative_intensity": null, "raman_active": true, "kinetic_energy": "La 63%, O 31%"}, {"frequency_cm-1": 109, "symmetry": "Au (∥ b)", "relative_intensity": 5, "raman_active": false, "kinetic_energy": "La 67%, O 23%"}, {"frequency_cm-1": 116, "symmetry": "Au (∥ b)", "relative_intensity": 0, "raman_active": false, "kinetic_energy": "La 84%"}, {"frequency_cm-1": 117, "symmetry": "Bu (⊥ b)", "relative_intensity": 5, "raman_active": false, "kinetic_energy": "La 52%, O 35%"}, {"frequency_cm-1": 128, "symmetry": "Bg", "relative_intensity": null, "raman_active": true, "kinetic_energy": "La 65%, O 25%"}, {"frequency_cm-1": 132, "symmetry": "Bg", "relative_intensity": null, "raman_active": true, "kinetic_energy": "O 67%, La 27%"}, {"frequency_cm-1": 134, "symmetry": "Bu (⊥ b)", "relative_intensity": 19, "raman_active": false, "kinetic_energy": "La 58%, O 34%"}, {"frequency_cm-1": 139, "symmetry": "Ag", "relative_intensity": null, "raman_active": true, "kinetic_energy": "O 54%, La 41%"}, {"frequency_cm-1": 143, "symmetry": "Au (∥ b)", "relative_intensity": 0, "raman_active": false, "kinetic_energy": "La 76%, O 18%"}, {"frequency_cm-1": 151, "symmetry": "Bg", "relative_intensity": null, "raman_active": true, "kinetic_energy": "O 64%, Al 31%"}, {"frequency_cm-1": 151, "symmetry": "Bu (⊥ b)", "relative_intensity": 38, "raman_active": false, "kinetic_energy": "La 53%, O 42%"}, {"frequency_cm-1": 155, "symmetry": "Ag", "relative_intensity": null, "raman_active": true, "kinetic_energy": "O 43%, La 41%, Al 16%"}, {"frequency_cm-1": 162, "symmetry": "Ag", "relative_intensity": null, "raman_active": true, "kinetic_energy": "O 40%, La 34%, Al 25%"}, {"frequency_cm-1": 162, "symmetry": "Bg", "relative_intensity": null, "raman_active": true, "kinetic_energy": "O 61%, Al 23%, La 16%"}, {"frequency_cm-1": 167, "symmetry": "Bu (⊥ b)", "relative_intensity": 26, "raman_active": false, "kinetic_energy": "O 59%, Al 21%, La 19%"}, {"frequency_cm-1": 169, "symmetry": "Ag", "relative_intensity": null, "raman_active": true, "kinetic_energy": "O 57%, La 31%"}, {"frequency_cm-1": 174, "symmetry": "Au (∥ b)", "relative_intensity": 12, "raman_active": false, "kinetic_energy": "O 81%"}, {"frequency_cm-1": 181, "symmetry": "Bu (⊥ b)", "relative_intensity": 10, "raman_active": false, "kinetic_energy": "O 74%, Al 17%"}, {"frequency_cm-1": 189, "symmetry": "Bg", "relative_intensity": null, "raman_active": true, "kinetic_energy": "O 69%, La 20%"}, {"frequency_cm-1": 190, "symmetry": "Ag", "relative_intensity": null, "raman_active": true, "kinetic_energy": "O 60%, Al 28%"}, {"frequency_cm-1": 196, "symmetry": "Au (∥ b)", "relative_intensity": 30, "raman_active": false, "kinetic_energy": "O 59%, La 21%, Al 20%"}, {"frequency_cm-1": 202, "symmetry": "Au (∥ b)", "relative_intensity": 6, "raman_active": false, "kinetic_energy": "O 64%, Al 23%"}, {"frequency_cm-1": 203, "symmetry": "Bg", "relative_intensity": null, "raman_active": true, "kinetic_energy": "O 65%, La 22%"}, {"frequency_cm-1": 204, "symmetry": "Bu (⊥ b)", "relative_intensity": 10, "raman_active": false, "kinetic_energy": "O 80%"}, {"frequency_cm-1": 211, "symmetry": "Ag", "relative_intensity": null, "raman_active": true, "kinetic_energy": "O 64%, Al 32%"}, {"frequency_cm-1": 214, "symmetry": "Bg", "relative_intensity": null, "raman_active": true, "kinetic_energy": "O 78%, Al 19%"}, {"frequency_cm-1": 217, "symmetry": "Bu (⊥ b)", "relative_intensity": 24, "raman_active": false, "kinetic_energy": "O 60%, Al 23%, La 17%"}, {"frequency_cm-1": 223, "symmetry": "Au (∥ b)", "relative_intensity": 4, "raman_active": false, "kinetic_energy": "O 74%, Al 23%"}, {"frequency_cm-1": 224, "symmetry": "Ag", "relative_intensity": null, "raman_active": true, "kinetic_energy": "O 81%"}, {"frequency_cm-1": 224, "symmetry": "Au (∥ b)", "relative_intensity": 0, "raman_active": false, "kinetic_energy": "O 76%"}, {"frequency_cm-1": 226, "symmetry": "Bg", "relative_intensity": null, "raman_active": true, "kinetic_energy": "O 65%, Al 23%"}, {"frequency_cm-1": 233, "symmetry": "Bu (⊥ b)", "relative_intensity": 7, "raman_active": false, "kinetic_energy": "O 74%, Al 18%"}, {"frequency_cm-1": 235, "symmetry": "Au (∥ b)", "relative_intensity": 6, "raman_active": false, "kinetic_energy": "O 54%, Al 41%"}, {"frequency_cm-1": 236, "symmetry": "Ag", "relative_intensity": null, "raman_active": true, "kinetic_energy": "O 81%"}, {"frequency_cm-1": 246, "symmetry": "Bu (⊥ b)", "relative_intensity": 8, "raman_active": false, "kinetic_energy": "O 60%, Al 36%"}, {"frequency_cm-1": 251, "symmetry": "Bg", "relative_intensity": null, "raman_active": true, "kinetic_energy": "O 63%, Al 29%"}, {"frequency_cm-1": 257, "symmetry": "Au (∥ b)", "relative_intensity": 21, "raman_active": false, "kinetic_energy": "O 78%"}, {"frequency_cm-1": 259, "symmetry": "Ag", "relative_intensity": null, "raman_active": true, "kinetic_energy": "O 83%"}, {"frequency_cm-1": 266, "symmetry": "Bu (⊥ b)", "relative_intensity": 7, "raman_active": false, "kinetic_energy": "O 74%, Al 20%"}, {"frequency_cm-1": 270, "symmetry": "Bg", "relative_intensity": null, "raman_active": true, "kinetic_energy": "O 77%, Al 20%"}, {"frequency_cm-1": 271, "symmetry": "Bu (⊥ b)", "relative_intensity": 3, "raman_active": false, "kinetic_energy": "O 76%, Al 20%"}, {"frequency_cm-1": 276, "symmetry": "Au (∥ b)", "relative_intensity": 1, "raman_active": false, "kinetic_energy": "O 76%, Al 20%"}, {"frequency_cm-1": 285, "symmetry": "Ag", "relative_intensity": null, "raman_active": true, "kinetic_energy": "O 81%, Al 17%"}, {"frequency_cm-1": 289, "symmetry": "Bg", "relative_intensity": null, "raman_active": true, "kinetic_energy": "O 63%, Al 34%"}, {"frequency_cm-1": 289, "symmetry": "Ag", "relative_intensity": null, "raman_active": true, "kinetic_energy": "O 57%, Al 39%"}, {"frequency_cm-1": 291, "symmetry": "Au (∥ b)", "relative_intensity": 0, "raman_active": false, "kinetic_energy": "O 86%"}, {"frequency_cm-1": 305, "symmetry": "Bu (⊥ b)", "relative_intensity": 9, "raman_active": false, "kinetic_energy": "O 79%, Al 19%"}, {"frequency_cm-1": 305, "symmetry": "Bg", "relative_intensity": null, "raman_active": true, "kinetic_energy": "O 75%, Al 21%"}, {"frequency_cm-1": 310, "symmetry": "Bg", "relative_intensity": null, "raman_active": true, "kinetic_energy": "O 70%, Al 28%"}, {"frequency_cm-1": 317, "symmetry": "Ag", "relative_intensity": null, "raman_active": true, "kinetic_energy": "O 73%, Al 24%"}, {"frequency_cm-1": 321, "symmetry": "Bu (⊥ b)", "relative_intensity": 11, "raman_active": false, "kinetic_energy": "O 82%, Al 15%"}, {"frequency_cm-1": 326, "symmetry": "Au (∥ b)", "relative_intensity": 2, "raman_active": false, "kinetic_energy": "O 75%, Al 20%"}, {"frequency_cm-1": 333, "symmetry": "Ag", "relative_intensity": null, "raman_active": true, "kinetic_energy": "O 72%, Al 26%"}, {"frequency_cm-1": 344, "symmetry": "Bg", "relative_intensity": null, "raman_active": true, "kinetic_energy": "O 73%, Al 25%"}, {"frequency_cm-1": 348, "symmetry": "Au (∥ b)", "relative_intensity": 3, "raman_active": false, "kinetic_energy": "O 86%"}, {"frequency_cm-1": 349, "symmetry": "Bu (⊥ b)", "relative_intensity": 29, "raman_active": false, "kinetic_energy": "O 70%, Al 27%"}, {"frequency_cm-1": 355, "symmetry": "Ag", "relative_intensity": null, "raman_active": true, "kinetic_energy": "O 86%"}, {"frequency_cm-1": 356, "symmetry": "Bg", "relative_intensity": null, "raman_active": true, "kinetic_energy": "O 69%, Al 29%"}, {"frequency_cm-1": 363, "symmetry": "Au (∥ b)", "relative_intensity": 1, "raman_active": false, "kinetic_energy": "O 65%, Al 32%"}, {"frequency_cm-1": 364, "symmetry": "Ag", "relative_intensity": null, "raman_active": true, "kinetic_energy": "O 69%, Al 30%"}, {"frequency_cm-1": 373, "symmetry": "Bu (⊥ b)", "relative_intensity": 4, "raman_active": false, "kinetic_energy": "O 80%, Al 18%"}, {"frequency_cm-1": 379, "symmetry": "Bg", "relative_intensity": null, "raman_active": true, "kinetic_energy": "O 71%, Al 28%"}, {"frequency_cm-1": 383, "symmetry": "Au (∥ b)", "relative_intensity": 16, "raman_active": false, "kinetic_energy": "O 70%, Al 29%"}, {"frequency_cm-1": 397, "symmetry": "Bu (⊥ b)", "relative_intensity": 2, "raman_active": false, "kinetic_energy": "O 62%, Al 37%"}, {"frequency_cm-1": 399, "symmetry": "Ag", "relative_intensity": null, "raman_active": true, "kinetic_energy": "O 68%, Al 29%"}, {"frequency_cm-1": 400, "symmetry": "Bg", "relative_intensity": null, "raman_active": true, "kinetic_energy": "O 78%, Al 20%"}, {"frequency_cm-1": 405, "symmetry": "Bu (⊥ b)", "relative_intensity": 65, "raman_active": false, "kinetic_energy": "O 72%, Al 27%"}, {"frequency_cm-1": 411, "symmetry": "Au (∥ b)", "relative_intensity": 17, "raman_active": false, "kinetic_energy": "O 67%, Al 30%"}, {"frequency_cm-1": 420, "symmetry": "Ag", "relative_intensity": null, "raman_active": true, "kinetic_energy": "O 66%, Al 30%"}, {"frequency_cm-1": 422, "symmetry": "Bg", "relative_intensity": null, "raman_active": true, "kinetic_energy": "O 64%, Al 34%"}, {"frequency_cm-1": 429, "symmetry": "Bu (⊥ b)", "relative_intensity": 51, "raman_active": false, "kinetic_energy": "O 70%, Al 29%"}, {"frequency_cm-1": 435, "symmetry": "Au (∥ b)", "relative_intensity": 0, "raman_active": false, "kinetic_energy": "O 67%, Al 31%"}, {"frequency_cm-1": 443, "symmetry": "Ag", "relative_intensity": null, "raman_active": true, "kinetic_energy": "O 77%, Al 23%"}, {"frequency_cm-1": 448, "symmetry": "Bu (⊥ b)", "relative_intensity": 48, "raman_active": false, "kinetic_energy": "O 75%, Al 25%"}, {"frequency_cm-1": 451, "symmetry": "Au (∥ b)", "relative_intensity": 9, "raman_active": false, "kinetic_energy": "O 80%, Al 20%"}, {"frequency_cm-1": 483, "symmetry": "Bg", "relative_intensity": null, "raman_active": true, "kinetic_energy": "O 65%, Al 31%"}, {"frequency_cm-1": 486, "symmetry": "Ag", "relative_intensity": null, "raman_active": true, "kinetic_energy": "O 63%, Al 35%"}, {"frequency_cm-1": 501, "symmetry": "Bg", "relative_intensity": null, "raman_active": true, "kinetic_energy": "O 60%, Al 39%"}, {"frequency_cm-1": 501, "symmetry": "Au (∥ b)", "relative_intensity": 0, "raman_active": false, "kinetic_energy": "O 78%, Al 20%"}, {"frequency_cm-1": 506, "symmetry": "Ag", "relative_intensity": null, "raman_active": true, "kinetic_energy": "O 66%, Al 33%"}, {"frequency_cm-1": 522, "symmetry": "Bu (⊥ b)", "relative_intensity": 10, "raman_active": false, "kinetic_energy": "O 76%, Al 23%"}, {"frequency_cm-1": 535, "symmetry": "Bg", "relative_intensity": null, "raman_active": true, "kinetic_energy": "O 86%"}, {"frequency_cm-1": 564, "symmetry": "Bu (⊥ b)", "relative_intensity": 13, "raman_active": false, "kinetic_energy": "O 76%, Al 24%"}, {"frequency_cm-1": 565, "symmetry": "Au (∥ b)", "relative_intensity": 5, "raman_active": false, "kinetic_energy": "O 74%, Al 26%"}, {"frequency_cm-1": 586, "symmetry": "Ag", "relative_intensity": null, "raman_active": true, "kinetic_energy": "O 72%, Al 28%", "motion": "stretches Al–O"}, {"frequency_cm-1": 587, "symmetry": "Bg", "relative_intensity": null, "raman_active": true, "kinetic_energy": "O 72%, Al 27%", "motion": "stretches Al–O"}, {"frequency_cm-1": 592, "symmetry": "Au (∥ b)", "relative_intensity": 42, "raman_active": false, "kinetic_energy": "O 63%, Al 37%"}, {"frequency_cm-1": 592, "symmetry": "Ag", "relative_intensity": null, "raman_active": true, "kinetic_energy": "O 64%, Al 36%", "motion": "stretches Al–O"}, {"frequency_cm-1": 617, "symmetry": "Bg", "relative_intensity": null, "raman_active": true, "kinetic_energy": "O 72%, Al 28%"}, {"frequency_cm-1": 617, "symmetry": "Ag", "relative_intensity": null, "raman_active": true, "kinetic_energy": "O 70%, Al 30%"}, {"frequency_cm-1": 625, "symmetry": "Bu (⊥ b)", "relative_intensity": 71, "raman_active": false, "kinetic_energy": "O 63%, Al 37%", "motion": "stretches Al–O"}, {"frequency_cm-1": 637, "symmetry": "Au (∥ b)", "relative_intensity": 8, "raman_active": false, "kinetic_energy": "O 58%, Al 42%", "motion": "stretches Al–O"}, {"frequency_cm-1": 650, "symmetry": "Bg", "relative_intensity": null, "raman_active": true, "kinetic_energy": "O 70%, Al 29%", "motion": "stretches Al–O"}, {"frequency_cm-1": 661, "symmetry": "Bu (⊥ b)", "relative_intensity": 10, "raman_active": false, "kinetic_energy": "O 55%, Al 45%", "motion": "stretches Al–O"}, {"frequency_cm-1": 665, "symmetry": "Ag", "relative_intensity": null, "raman_active": true, "kinetic_energy": "O 62%, Al 38%", "motion": "stretches Al–O"}, {"frequency_cm-1": 674, "symmetry": "Au (∥ b)", "relative_intensity": 2, "raman_active": false, "kinetic_energy": "O 56%, Al 44%", "motion": "stretches Al–O"}, {"frequency_cm-1": 684, "symmetry": "Bu (⊥ b)", "relative_intensity": 12, "raman_active": false, "kinetic_energy": "O 66%, Al 34%", "motion": "stretches Al–O"}, {"frequency_cm-1": 693, "symmetry": "Bg", "relative_intensity": null, "raman_active": true, "kinetic_energy": "O 79%, Al 21%", "motion": "stretches Al–O"}, {"frequency_cm-1": 701, "symmetry": "Au (∥ b)", "relative_intensity": 8, "raman_active": false, "kinetic_energy": "O 52%, Al 48%", "motion": "stretches Al–O"}, {"frequency_cm-1": 704, "symmetry": "Bg", "relative_intensity": null, "raman_active": true, "kinetic_energy": "O 52%, Al 48%", "motion": "stretches Al–O"}, {"frequency_cm-1": 705, "symmetry": "Ag", "relative_intensity": null, "raman_active": true, "kinetic_energy": "O 53%, Al 47%", "motion": "stretches Al–O"}, {"frequency_cm-1": 705, "symmetry": "Ag", "relative_intensity": null, "raman_active": true, "kinetic_energy": "O 61%, Al 39%", "motion": "stretches Al–O"}, {"frequency_cm-1": 711, "symmetry": "Bu (⊥ b)", "relative_intensity": 100, "raman_active": false, "kinetic_energy": "O 63%, Al 37%", "motion": "stretches Al–O"}, {"frequency_cm-1": 713, "symmetry": "Au (∥ b)", "relative_intensity": 33, "raman_active": false, "kinetic_energy": "O 63%, Al 37%", "motion": "stretches Al–O"}, {"frequency_cm-1": 728, "symmetry": "Bu (⊥ b)", "relative_intensity": 19, "raman_active": false, "kinetic_energy": "O 70%, Al 30%", "motion": "stretches Al–O"}, {"frequency_cm-1": 730, "symmetry": "Ag", "relative_intensity": null, "raman_active": true, "kinetic_energy": "O 64%, Al 36%", "motion": "stretches Al–O"}, {"frequency_cm-1": 730, "symmetry": "Bg", "relative_intensity": null, "raman_active": true, "kinetic_energy": "O 63%, Al 37%", "motion": "stretches Al–O"}, {"frequency_cm-1": 735, "symmetry": "Bg", "relative_intensity": null, "raman_active": true, "kinetic_energy": "O 65%, Al 35%", "motion": "stretches Al–O"}, {"frequency_cm-1": 740, "symmetry": "Bu (⊥ b)", "relative_intensity": 41, "raman_active": false, "kinetic_energy": "O 64%, Al 35%", "motion": "stretches Al–O"}, {"frequency_cm-1": 741, "symmetry": "Au (∥ b)", "relative_intensity": 29, "raman_active": false, "kinetic_energy": "O 68%, Al 31%", "motion": "stretches Al–O"}, {"frequency_cm-1": 748, "symmetry": "Ag", "relative_intensity": null, "raman_active": true, "kinetic_energy": "O 67%, Al 33%", "motion": "stretches Al–O"}, {"frequency_cm-1": 756, "symmetry": "Au (∥ b)", "relative_intensity": 13, "raman_active": false, "kinetic_energy": "O 68%, Al 32%", "motion": "stretches Al–O"}, {"frequency_cm-1": 783, "symmetry": "Bu (⊥ b)", "relative_intensity": 45, "raman_active": false, "kinetic_energy": "O 58%, Al 42%", "motion": "stretches Al–O"}, {"frequency_cm-1": 784, "symmetry": "Bg", "relative_intensity": null, "raman_active": true, "kinetic_energy": "O 58%, Al 42%", "motion": "stretches Al–O"}, {"frequency_cm-1": 790, "symmetry": "Ag", "relative_intensity": null, "raman_active": true, "kinetic_energy": "O 57%, Al 43%", "motion": "stretches Al–O"}, {"frequency_cm-1": 790, "symmetry": "Au (∥ b)", "relative_intensity": 31, "raman_active": false, "kinetic_energy": "O 57%, Al 43%", "motion": "stretches Al–O"}, {"frequency_cm-1": 796, "symmetry": "Bg", "relative_intensity": null, "raman_active": true, "kinetic_energy": "O 69%, Al 31%", "motion": "stretches Al–O"}, {"frequency_cm-1": 797, "symmetry": "Ag", "relative_intensity": null, "raman_active": true, "kinetic_energy": "O 68%, Al 32%", "motion": "stretches Al–O"}, {"frequency_cm-1": 802, "symmetry": "Bu (⊥ b)", "relative_intensity": 33, "raman_active": false, "kinetic_energy": "O 70%, Al 30%", "motion": "stretches Al–O"}, {"frequency_cm-1": 808, "symmetry": "Au (∥ b)", "relative_intensity": 82, "raman_active": false, "kinetic_energy": "O 71%, Al 29%", "motion": "stretches Al–O"}, {"frequency_cm-1": 826, "symmetry": "Bu (⊥ b)", "relative_intensity": 80, "raman_active": false, "kinetic_energy": "O 71%, Al 29%", "motion": "stretches Al–O"}, {"frequency_cm-1": 837, "symmetry": "Ag", "relative_intensity": null, "raman_active": true, "kinetic_energy": "O 68%, Al 32%", "motion": "stretches Al–O"}, {"frequency_cm-1": 838, "symmetry": "Bg", "relative_intensity": null, "raman_active": true, "kinetic_energy": "O 68%, Al 32%", "motion": "stretches Al–O"}, {"frequency_cm-1": 842, "symmetry": "Au (∥ b)", "relative_intensity": 0, "raman_active": false, "kinetic_energy": "O 76%, Al 24%", "motion": "stretches Al–O"}, {"frequency_cm-1": 848, "symmetry": "Bu (⊥ b)", "relative_intensity": 28, "raman_active": false, "kinetic_energy": "O 76%, Al 24%", "motion": "stretches Al–O"}, {"frequency_cm-1": 865, "symmetry": "Ag", "relative_intensity": null, "raman_active": true, "kinetic_energy": "O 73%, Al 26%", "motion": "stretches Al–O"}, {"frequency_cm-1": 865, "symmetry": "Bg", "relative_intensity": null, "raman_active": true, "kinetic_energy": "O 76%, Al 24%", "motion": "stretches Al–O"}, {"frequency_cm-1": 882, "symmetry": "Bg", "relative_intensity": null, "raman_active": true, "kinetic_energy": "O 75%, Al 25%", "motion": "stretches Al–O"}, {"frequency_cm-1": 882, "symmetry": "Bu (⊥ b)", "relative_intensity": 27, "raman_active": false, "kinetic_energy": "O 76%, Al 24%", "motion": "stretches Al–O"}, {"frequency_cm-1": 900, "symmetry": "Au (∥ b)", "relative_intensity": 4, "raman_active": false, "kinetic_energy": "O 63%, Al 36%", "motion": "stretches Al–O"}]}, "ground_state": {"method": "r²SCAN", "program": "dft", "energy_above_hull_meV_per_atom": 113, "magnetic_order": "none"}, "notes_on_the_results": {"notes": ["The second strongest line, at 808 cm⁻¹, is 82% as strong as the strongest, so a small error could make them change places.", "The Born charges, as means over directions and each element's atoms, are 4.06 for La, 2.56 for Al and −2.11 for O. A line's dipole needn't follow from the mean Born charges, since their principal values run from −2.96 to −1.29 for O."]}, "run_times": {"this_property": ["r²SCAN DFPT Γ-point phonons, permittivity and Born charges with their ground state (50 atoms, 15 k-points, further k-points of its own for the field's response): 2.2 min on 16 vCPUs (AMD EPYC)."]}}